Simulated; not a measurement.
{"formula": "Pt3In", "space_group": "Pm-3m", "property": "Raman spectrum", "method": {"name": "harmonic modes at Γ, from force constants by perturbation theory in r²SCAN", "program": "The DFT code, with our own scripts for the modes and their symmetries", "known_error": "In our tests on 8 metals, half of 23 measured Raman lines were met within 2.1%, but three were 13 to 15% off."}, "notes": ["The k-points can move a metal's low modes far: in our tests a denser mesh raised one by half in one metal, and made a large imaginary one real in another.", "The values leave out spin–orbit coupling."], "caution": "The crystal's structure or ground state is in some doubt; see the notes after the results.", "structure": {"cell": {"a": 4.014}, "sites": [["Pt", "3c", 0, 0.5, 0.5], ["In", "1a", 0, 0, 0]], "relaxed_in": "r²SCAN", "starting_structure": "a measured one from the Crystallography Open Database"}, "values": {"lines_allowed_by_symmetry": 0, "strongest_line_cm-1": null, "strongest_line_percent_of_area": null, "strongest_line_efficiency_1e-9_per_cm_per_sr": 0, "total_efficiency_1e-9_per_cm_per_sr": 0, "lines": [], "optical_modes_by_where_symmetry_allows_them": {"infrared": "2T1u", "neither Raman nor infrared": "T2u"}}, "ground_state": {"method": "r²SCAN", "program": "dft", "energy_above_hull_meV_per_atom": 0, "magnetic_order": "none"}, "notes_on_the_results": {"notes": ["There is no first-order Raman line. Weaker scattering by pairs of phonons isn't calculated.", "A separate calculation of its harmonic spectrum, by frozen waves, found no imaginary mode at its own wavevectors.", "The remaining notes are on the crystal's structure and ground state.", "Learned potentials relaxed some other structures of this formula and put them higher, and DFT didn't calculate them, so one may still be lower."]}, "run_times": {"this_property": ["r²SCAN DFPT Γ-point phonons with their ground state (4 atoms, 3,456 k-points): 82 s on 16 vCPUs (AMD EPYC)."]}}